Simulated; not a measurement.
{"formula": "BaAgScSe3", "space_group": "Pnma", "property": "relaxed structure and formation energy", "method": {"name": "r²SCAN+rVV10", "program": "dft"}, "notes": ["A learned potential took the relaxation's first steps, and DFT finished it. No distortion of lower symmetry was looked for, except any that an order of spins or orbitals brings, so the crystal may be unstable against one.", "The hull is built from a list of measured and predicted phases of these elements, in the same method. Most of those were relaxed by a learned potential and then loosely by DFT, which in a few left the potential's cell as it was.", "In our tests the cohesive energies of 22 transition metals missed by 0.4 eV per atom on average, and a compound carries its elements' errors in proportion.", "A label such as Se1 counts that element's sites, in the structure's order.", "Our list of phases has no other structure of this formula, so none was compared.", "r²SCAN+rVV10 puts Cu's and Ag's filled d levels too high, so such a compound's gap is typically 0.6 to 1.1 eV too narrow, and can close."], "values": {"formation_energy_eV_per_atom": -1.694, "energy_above_hull_meV_per_atom": 0, "cohesive_energy_eV_per_atom": 4.65, "band_gap_eV": 1.05, "gap_is_direct": true, "least_direct_gap_eV": 1.05, "density_g_per_cm3": 5.74, "volume_Å3_per_atom": 25.41, "magnetic_order": "none", "dimensions_of_bonding": 3, "is_polar": false, "nearest_neighbours_Å": {"Ag–Se": 2.62, "Sc–Se": 2.68, "Ba–Se": 3.22}, "neighbours": {"Ag": "4 Se (1 at 2.62, 2 at 2.68 and 1 at 2.81 Å), 2 Ag at 2.83 Å and 2 Sc at 3.30 Å [AgSe₄ tetrahedron, angles 101 to 118°]", "Ba": "8 Se (7 at 3.22 to 3.46 and 1 at 3.97 Å) and 3 Ag (1 at 3.66 and 2 at 3.81 Å)", "Sc": "6 Se at 2.68 to 2.79 Å and 2 Ag at 3.30 Å [ScSe₆ octahedron, angles 83 to 102°]", "Se1": "3 Ag (2 at 2.68 and 1 at 2.81 Å), 1 Sc at 2.73 Å and 3 Ba (2 at 3.33 and 1 at 3.97 Å)", "Se2": "1 Ag at 2.62 Å, 2 Sc at 2.79 Å and 3 Ba (2 at 3.35 and 1 at 3.46 Å)", "Se3": "3 Sc (1 at 2.68 and 2 at 2.76 Å) and 2 Ba at 3.22 Å"}, "lowest_mixture_of_other_formulas": [{"formula": "BaSc2Se4", "space_group": "Pnma", "share_of_atoms": 0.583, "formation_energy_eV_per_atom": -2.143, "structure_is_by_analogy": true}, {"formula": "BaAg2Se2", "space_group": "Pnma", "share_of_atoms": 0.417, "formation_energy_eV_per_atom": -1.047, "structure_is_by_analogy": true}], "energy_above_that_mixture_meV_per_atom": -7}, "structure": {"cell": {"a": 14.058, "b": 4.133, "c": 10.495}, "sites": [["Ag", "4c", 0.0066, 0.25, 0.0916], ["Ba", "4c", 0.2677, 0.25, 0.548], ["Sc", "4c", 0.4834, 0.25, 0.8357], ["Se", "4c", 0.1096, 0.25, 0.862], ["Se", "4c", 0.1399, 0.25, 0.2662], ["Se", "4c", 0.4075, 0.25, 0.0696]], "relaxed_in": "r²SCAN+rVV10", "before_relaxation": {"source": "a calculated one from the Open Quantum Materials Database", "space_group": "Pnma", "cell": {"a": 14.172, "b": 4.164, "c": 10.591}, "sites": [["Ag", "4c", 0.0078, 0.25, 0.0938], ["Ba", "4c", 0.2679, 0.25, 0.5485], ["Sc", "4c", 0.483, 0.25, 0.8357], ["Se", "4c", 0.1086, 0.25, 0.8617], ["Se", "4c", 0.1407, 0.25, 0.2678], ["Se", "4c", 0.4083, 0.25, 0.0696]]}}, "notes_on_the_results": {"notes": ["Through its 4 Se, Ag shares edges with 2 Ag, 3 Ba and 2 Sc, and corners with 2 Ag (Ag–Se–Ag 101°), 6 Ba and 1 Sc. Through its 8 Se, Ba shares faces with 2 Ba and 1 Sc, edges with 3 Ag, 4 Ba and 3 Sc, and corners with 6 Ag and 6 Sc. Through its 6 Se, Sc shares a face with 1 Ba, edges with 2 Ag, 3 Ba and 4 Sc, and corners with 1 Ag and 6 Ba.", "The formation energy is relative to fcc Ag, bcc Ba, hcp Sc (ferromagnetic in r²SCAN+rVV10, unlike the real metal; the moments lower that metal by about 40 meV per Sc atom) and trigonal Se.", "The relaxed crystal is itself among the listed phases, one from OQMD.", "No moments survive from a start with parallel spins.", "The band gap is direct, at Γ."], "on_the_method": {"known_error": "On compounds with a large volume per atom in our tests, it missed measured formation enthalpies by 0.06 eV per atom and volumes by 1.7% on average. Its competing phases and elements may have used any of our builds. Put on one zero, their energies agreed within 0.13 meV per atom in nine of ten, but about one magnetic run in fifty ended in another state."}}, "run_times": {"relaxation_and_ground_state": ["The learned potential PET-MAD, first guess at the structure, which DFT may not use (24 atoms): 11 s on 4 vCPUs (Intel Xeon).", "r²SCAN+rVV10 single point, 2 runs (24 atoms): 15 s (72 k-points) and 17 s (20 k-points, spin-polarised) on 16 vCPUs (AMD EPYC).", "r²SCAN+rVV10 relaxation (24 atoms, 20 k-points, 5 steps): 18 s on 16 vCPUs (AMD EPYC).", "r²SCAN+rVV10 single point with band energies (24 atoms, 20 k-points, bands at 45 k-points): 18 s on 16 vCPUs (AMD EPYC).", "r²SCAN+rVV10 single point with band energies (24 atoms, 20 k-points, bands at 4 k-points): 25 s on 4 vCPUs (AMD EPYC).", "Together these used 21 vCPU-minutes."]}}